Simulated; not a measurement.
{"formula": "CrFeP", "space_group": "P2_1/m", "property": "relaxed structure and formation energy", "method": {"name": "r²SCAN", "program": "dft", "known_error": "On magnetic metals in our tests, it missed measured formation enthalpies by 0.08 eV per atom and volumes by 2% on average. Its competing phases and elements may have used any of our builds. Put on one zero, their energies agreed within 0.13 meV per atom in nine of ten, but about one magnetic run in fifty ended in another state."}, "notes": ["A learned potential took the relaxation's first steps, and DFT finished it. No distortion of lower symmetry was looked for, except any that an order of spins or orbitals brings, so the crystal may be unstable against one.", "The hull is built from a list of measured and predicted phases of these elements, in the same method. Most of those were relaxed by a learned potential and then loosely by DFT, which in a few left the potential's cell as it was.", "In our tests the cohesive energies of 22 transition metals missed by 0.4 eV per atom on average, and a compound carries its elements' errors in proportion.", "The states at the Fermi level are averaged over about 0.1 eV.", "A label such as Cr1 counts that element's sites, in the structure's order.", "r²SCAN puts the magnetic metals Cr, Fe and Co too low in energy beside many of their compounds, so one that has been made can seem unstable, most of all where that element is among its competing phases. In our tests, the formation energies of CoSb, Co₂P, Zr₂Co, HfCo₂, FeGe, FeSi and Cr₃Si lay about 0.1 to 0.2 eV per atom above measured ones, but those of Pt's alloys with Cr or Fe (CrPt₃, FePt, FePt₃ and Fe₃Pt) lay about as far below.", "r²SCAN can give a metal moments that are too large, or that the real one lacks, and can choose the wrong order.", "r²SCAN's large moments on Cr made several metals' volumes over 5% too large in our tests."], "structure": {"cell": {"a": 5.89, "b": 3.589, "c": 9.951, "beta": 90.53}, "sites": [["Cr", "2e", 0.0155, 0.25, 0.2099], ["Cr", "2e", 0.5282, 0.25, 0.1186], ["Cr", "2e", 0.6495, 0.25, 0.417], ["Fe", "2e", 0.0054, 0.25, 0.5833], ["Fe", "2e", 0.1444, 0.25, 0.9612], ["Fe", "2e", 0.6389, 0.25, 0.7104], ["P", "2e", 0.2495, 0.25, 0.4098], ["P", "2e", 0.2694, 0.25, 0.7516], ["P", "2e", 0.7736, 0.25, 0.9176]], "relaxed_in": "r²SCAN", "before_relaxation": {"source": "a calculated one from the Alexandria database", "space_group": "P2_1/m", "cell": {"a": 5.733, "b": 3.529, "c": 9.884, "beta": 90.73}, "sites": [["Cr", "2e", 0.0232, 0.25, 0.2118], ["Cr", "2e", 0.5305, 0.25, 0.115], ["Cr", "2e", 0.6521, 0.25, 0.4197], ["Fe", "2e", 0.0142, 0.25, 0.5887], ["Fe", "2e", 0.1438, 0.25, 0.9596], ["Fe", "2e", 0.6361, 0.25, 0.7076], ["P", "2e", 0.2429, 0.25, 0.4135], ["P", "2e", 0.2683, 0.25, 0.7517], ["P", "2e", 0.7612, 0.25, 0.9171]]}}, "values": {"formation_energy_eV_per_atom": -0.462, "energy_above_hull_meV_per_atom": 49, "cohesive_energy_eV_per_atom": 4.31, "band_gap_eV": 0.0, "states_at_fermi_level_per_eV_per_atom": 0.41, "unenhanced_sommerfeld_coefficient_mJ_per_K2_per_mol_of_atoms": 0.95, "density_g_per_cm3": 6.58, "volume_Å3_per_atom": 11.68, "magnetic_order": "antiferromagnetic", "kind_of_order_is_decided_in_this_method": true, "net_moment_μB_per_formula_unit": 0.0, "dimensions_of_bonding": 3, "is_polar": false, "nearest_neighbours_Å": {"Fe–P": 2.2, "Cr–P": 2.36}, "neighbours": {"Cr1": "5 P (1 at 2.41, 2 at 2.49 and 2 at 2.53 Å), 7 Fe at 2.60 to 2.82 Å and 2 Cr at 3.00 Å [1 more P at 3.23 Å]", "Cr2": "5 P (1 at 2.48, 2 at 2.51 and 2 at 2.55 Å), 5 Fe (2 at 2.67, 1 at 2.74 and 2 at 2.76 Å) and 4 Cr (2 at 2.98, 1 at 3.00 and 1 at 3.05 Å) [1 more P at 3.34 Å]", "Cr3": "5 P (1 at 2.36, 2 at 2.51 and 2 at 2.55 Å), 6 Fe at 2.66 to 2.92 Å and 4 Cr (1 at 3.00, 2 at 3.02 and 1 at 3.05 Å)", "Fe1": "4 P (1 at 2.26, 1 at 2.28 and 2 at 2.34 Å), 3 Fe (2 at 2.44 and 1 at 2.51 Å) and 5 Cr (1 at 2.66, 2 at 2.71 and 2 at 2.73 Å) [FeP₄ tetrahedron, angles 97 to 116°]", "Fe2": "4 P (2 at 2.21 and 2 at 2.22 Å), 2 Fe at 2.60 Å and 6 Cr at 2.60 to 2.76 Å [FeP₄ tetrahedron, angles 99 to 116°]", "Fe3": "4 P (1 at 2.20, 1 at 2.22 and 2 at 2.26 Å), 1 Fe at 2.51 Å and 7 Cr at 2.67 to 2.92 Å [FeP₄ tetrahedron, angles 100 to 113°]", "P1": "5 Fe (3 at 2.26 and 2 at 2.34 Å) and 4 Cr (1 at 2.36, 1 at 2.41 and 2 at 2.55 Å)", "P2": "3 Fe (2 at 2.22 and 1 at 2.28 Å) and 6 Cr (2 at 2.49 and 4 at 2.51 Å) [PFe₃Cr₆ tricapped trigonal prism]", "P3": "4 Fe (1 at 2.20, 2 at 2.21 and 1 at 2.22 Å) and 5 Cr (1 at 2.48, 2 at 2.53 and 2 at 2.55 Å)"}, "lowest_mixture_of_other_formulas": [{"formula": "CrP", "space_group": "Pnma", "share_of_atoms": 0.667, "formation_energy_eV_per_atom": -0.571, "structure_is_from": "the Materials Project"}, {"formula": "Fe", "share_of_atoms": 0.333}], "energy_above_that_mixture_meV_per_atom": -81}, "measured": ["Measured on CrFeP (Pnma): volume 11.55 Å³/atom (diffraction)."], "notes_on_the_results": {"notes": ["Through its 5 P, Cr1 shares edges with 5 Cr and 7 Fe, and corners with 11 Cr (Cr–P–Cr 126 to 141°) and 5 Fe. Through its 5 P, Cr2 shares edges with 7 Cr and 5 Fe, and corners with 8 Cr (Cr–P–Cr 134 to 141°) and 8 Fe. Through its 5 P, Cr3 shares edges with 6 Cr and 6 Fe, and corners with 7 Cr (Cr–P–Cr 126 to 140°) and 9 Fe. Through its 4 P, Fe1 shares edges with 5 Cr and 3 Fe, and corners with 8 Cr and 8 Fe (Fe–P–Fe 100 to 145°). Through its 4 P, Fe2 shares edges with 6 Cr and 2 Fe, and corners with 9 Cr and 7 Fe (Fe–P–Fe 108 to 126°). Through its 4 P, Fe3 shares edges with 7 Cr and 1 Fe, and corners with 5 Cr and 11 Fe (Fe–P–Fe 105 to 145°).", "The formation energy is relative to antiferromagnetic bcc Cr, ferromagnetic bcc Fe and black P (measured enthalpies usually start from red P or else from white P, which lies higher).", "The crystal lies 49 meV per atom above another structure of this formula, a measured one (COD 9013159) in space group Pnma. That structure has a formation energy of −0.511 eV per atom and 11.5 Å³ per atom, and is listed with 12 atoms in its primitive cell. On its own mesh of k-points, that structure's gap is 0.6 eV in r²SCAN (a full calculation may find another magnetic order, and a gap that differs by about 1 eV)."]}, "run_times": {"relaxation_and_ground_state": ["The learned potential PET-OMat, first guess at the structure, which DFT may not use (18 atoms): 8 s on 4 vCPUs (AMD EPYC).", "r²SCAN single point, 6 runs (18 atoms, spin-polarised): from 83 s (224 k-points, light settings) to 8.5 min (210 k-points, light settings) on 16 vCPUs (Intel Xeon), summing to 26 min.", "r²SCAN relaxation, 9 runs (spin-polarised): from 27 s (18 atoms, 192 k-points, 8 steps) to 2.0 min (36 atoms, 96 k-points, 7 steps) on 16 vCPUs, summing to 13 min.", "r²SCAN single point, 78 runs: from 5 s (18 atoms, 210 k-points, light settings) to 2.2 min (36 atoms, 196 k-points, spin-polarised) on 16 vCPUs, summing to 50 min.", "r²SCAN single point with band energies (36 atoms, 196 k-points, bands at 159 k-points, spin-polarised): 1.7 min on 16 vCPUs (AMD EPYC).", "Together these used 24 vCPU-hours."]}}